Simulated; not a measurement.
{"step": "IrCl3* → IrCl2* + Cl*", "covered_by": "CO*, 8 in the cell, or 7.8 a nm²", "face": "Ir(111)", "about": "Part of a network of reactions for the thermal atomic layer deposition of Ir on itself. The slab was cut from the crystal at rev-vdW-DF2's lattice (a = 3.859 Å), and is 11.1 Å thick, with its lowest 67% of atoms held. In rev-vdW-DF2's tests of this slab with Cl, CO and an adatom, a finer k-mesh than the energies' moved an energy of adsorption by up to 0.02 eV (1.0%), a wider cell (where the site was the same) by 0.05 eV (2.3%), and more held layers by 0.06 eV (2.9%), where the percentages are of those energies' mean size.", "method": "Plane-wave PAW DFT in our DFT code. rev-vdW-DF2 made the structures and vibrations, from starts that learned potentials proposed, and r²SCAN+rVV10, optB88-vdW and RPBE are single points on those structures. optB88-vdW is close kin to rev-vdW-DF2, so their agreement shows little. RPBE has no dispersion, so it binds large fragments too weakly, to the slab and to each other. A star marks what is adsorbed. Energies are electronic, with no zero-point energy unless they say so. PET-MAD ran with D3 dispersion. The slab is Ir96, with its lowest 64 atoms held, in a cell of 1.03 nm² by 27.5 Å, with a dipole correction. Its k-mesh is 2×2 shifted for structures and 3×3 shifted for energies, which are extrapolated from a Gaussian smearing of 0.2 eV. Each energy had a search for lower electronic states. rev-vdW-DF2's also tested for a magnet, and the other methods have spin only where it found one. In a bond or a structure the slab's atoms are marked (s) and the layer's (l), and z is from the slab's highest atom under the layer alone. Atoms count as bonded within 1.22 times the sum of their covalent radii plus 0.1 Å, and hollows of different stacking aren't told apart. Wavenumbers are with the slab held still, so by the reduced mass the stretch of a bond to one of its atoms is too low, by up to about half where that atom is much the lighter. The layer is held still too, so the stretch of a heavy atom's bond to one of its light atoms can be several times too low. The layer's copies are spectators, and whatever the equation names is added to them. Every structure has that same count, which stay whole on the slab but are arranged anew, and its energy is taken against the layer alone, as its own search arranged it, which needn't be the lowest way. What is added can squeeze the spectators into the rest of a small cell, which can cost more than on a wide face at this coverage. Only a metal atom that is added, bare or in a complex, may bond to spectators, and not if one of its ligands is their like. Any other bond to one counts as another species, and so as another step. Whether such a layer would form, or last at a process's temperature, isn't tested here. Each reactant and product is at its lowest found, in a cell of its own with the whole layer. But IrCl3* was sought by landing the free molecule, so a lower form may lie behind a barrier. A path may pass through such a form, and the values still count from the given one.", "the_layer_alone_in_rev-vdW-DF2": {"copies_by_their_bonds": {"C to 1 Ir": 8}}, "search": "The learned potential PET-MAD began 18 scans and 40 guesses with the bonds half made, tried tops in 64 further arrangements of the spectators, and refined the lowest. DFT tried 3 of its lowest paths, and a lower one may exist. Moves between sites, of the spectators too, are taken to be faster than the step.", "known_errors": ["Against 15 barriers of small molecules on Ru, Rh, Ir and NiAl, derived from measurements (three are those of functionals that match molecular beams, one of them RPBE), the mean absolute error was 0.41 eV (46% of the mean size) in rev-vdW-DF2, 0.50 (55%) in r²SCAN+rVV10, 0.35 (39%) in optB88-vdW and 0.16 (18%) in RPBE. On average rev-vdW-DF2 put the 7 from the gas 0.56 eV (77%) too low, the 5 splittings on the surface 0.29 eV (31%) too low and the 3 recombinations 0.28 eV (22%) too high. In rev-vdW-DF2, 29 differences between them of over 0.2 eV (0.87 on average) were 58% off, and 86% had the right sign. So rev-vdW-DF2 missed our pass mark (0.2 eV and 25%, with differences under 50% off and 85% right in sign). RPBE met it. Trends between faces are barely tested. No measured case had a halogen, a precursor or a large ligand, or was on Mo or a silicide.", "In all 26 whole reactions that were checked against tabulated enthalpies (of metal halides, carbonyls and RuO₄), all four methods put the way from the gaseous precursor to the film too far uphill, by a mean 1.6 to 1.9 eV a molecule (47% to 57% of the mean size). Their spread doesn't show this error, and how it's shared among the steps is unknown.", "That check is of clean faces. Among spectators only two values were checked, water's binding among O on Ru and CO's barrier to burning among O on Rh (with 0.44 of a layer, against the measured 0.5), and the mean absolute error was 0.18 eV (20% of the mean size) in rev-vdW-DF2, 0.33 (37%) in r²SCAN+rVV10, 0.18 (21%) in optB88-vdW and 0.27 (30%) in RPBE. These are too few for a pass.", "A lower arrangement may exist. A fragment that is no step's reactant has seldom had such a start.", "Of 161 random states and tops on covered faces, a search twice as long from another seed found one lower by over 0.1 eV for 29 (18%), by 1.12 eV at most, and only a higher one for 25. It found one for 1 of the 2 that had none.", "In 14 random cases with no spin in the narrower cells, VASP's r²SCAN+rVV10 gave the saddles' heights over their two ends within 0.008 eV of this program's on average (1.0% of their mean size), and 0.04 eV at worst."], "outcome": "The top is a saddle that was converged on DFT's forces, with a negative curvature along its mode. DFT relaxations from its two sides gave the structures before and after it. Those could stop at 0.05 eV/Å, so either may be a shelf and no true minimum.", "top_above_the_reactants_eV": {"covered": {"rev-vdW-DF2": 0.5, "r²SCAN+rVV10": 0.51, "optB88-vdW": 0.51, "RPBE": 0.58, "range": "0.08 eV, 15% of their mean size (0.01 eV without RPBE)"}, "clean": {"rev-vdW-DF2": 0.32, "r²SCAN+rVV10": 0.34, "optB88-vdW": 0.36, "RPBE": 0.43}}, "top_above_the_free_molecule_eV": {"covered": {"rev-vdW-DF2": -2.89, "r²SCAN+rVV10": -3.29, "optB88-vdW": -2.78, "RPBE": -0.19, "range": "3.10 eV, 136% of their mean size (0.51 eV without RPBE)", "signs": "agree"}, "clean": {"rev-vdW-DF2": -4.34, "r²SCAN+rVV10": -4.66, "optB88-vdW": -4.21, "RPBE": -2.62}}, "rise_of_the_top_from_the_clean_face_eV": {"rev-vdW-DF2": 1.44, "r²SCAN+rVV10": 1.37, "optB88-vdW": 1.43, "RPBE": 2.43, "range": "1.06 eV, 64% of their mean size (0.07 eV without RPBE)", "signs": "agree"}, "entrance": "PET-MAD pressed the molecule through the layer onto the slab and lifted it off in several ways, and DFT relaxed only the highest point of the lowest one or two, with the height of its centre held and springs that keep its bonds from stretching far, which can raise it. A point whose layer then moved by over 0.8 Å is passed over, so the easiest way in may be lower. It lay 5.1 Å from the slab, and at -0.49 eV against the free molecule in rev-vdW-DF2. So no clear barrier over the gas was seen, but the potential may hide one further in. The layer moved by up to 0.8 Å in that relaxation, so a point further in may lie higher.", "rates": {"about": "By transition-state theory, at kT/h over the highest in free energy of the top and the two sides, with no tunnelling, diffusion or count of equivalent paths. Where two fragments meet, a constant is per site, and is to be multiplied by both coverages. The adsorbate's atoms vibrate harmonically on a rigid slab, with imaginary modes and those under 50 cm⁻¹ raised to that, which understates the entropy of what is loosely bound. They leave out the layer's own vibrations and the entropy of its arrangements. The products apart have no energy here, so no rise to them is counted.", "°C": [200, 300, 400], "forward": {"rev-vdW-DF2_zero_point_change_to_the_top_eV": -0.01, "rev-vdW-DF2_prefactor_over_the_top_at_300_°C_per_s": "2.4e+12", "log10_rate_constant_per_s": {"rev-vdW-DF2": [7.1, 8.1, 8.7], "r²SCAN+rVV10": [7.0, 8.0, 8.6], "optB88-vdW": [7.1, 8.0, 8.7], "RPBE": [6.3, 7.4, 8.1], "range": [0.8, 0.7, 0.6], "range_without_RPBE": [0.1, 0.1, 0.1]}}, "from_the_gas": {"about": "Of an ideal gas that is trapped at every collision, and then either leaves or takes this step, on 15 sites a nm². It assumes a free way to where the path begins, which may be a ready hole in the layer, so the real chance may be orders of magnitude lower.", "collisions_per_site_and_s_at_10_Pa": [4700.0, 4200.0, 3900.0], "log10_chance_per_collision_if_the_way_in_is_free": {"rev-vdW-DF2": [0.0, 0.0, 0.0], "r²SCAN+rVV10": [0.0, 0.0, 0.0], "optB88-vdW": [0.0, 0.0, 0.0], "RPBE": [-5.0, -5.2, -5.3], "range": [5.0, 5.2, 5.3], "range_without_RPBE": [0.0, 0.0, 0.0]}}}, "in_rev-vdW-DF2": {"apart": {"IrCl3*": "Ir to 3 Ir; Cl to 1 Ir (×2)", "Cl*": "Cl to 2 Ir"}, "along_the_path": {"before": {"eV_against_the_top_on_the_structures_mesh": -0.24, "parting_Ir1–Cl2_Å": 2.37, "bonded": "Ir to 3 Ir; Cl to 1 Ir (×2)"}, "top": {"eV_against_the_top_on_the_structures_mesh": 0.0, "parting_Ir1–Cl2_Å": 2.91, "bonded": "Ir to 3 Ir; Cl to 1 Ir (×2)"}, "after": {"eV_against_the_top_on_the_structures_mesh": -0.2, "parting_Ir1–Cl2_Å": 3.53, "bonded": "Ir to 3 Ir; Cl to 3 Ir; Cl to 1 Ir"}}, "at_the_top": {"bonds_to_the_slab_Å": {"Ir1–Ir(s)": [2.55, 2.55, 2.73], "Cl2–Ir(s)": [2.39], "Cl3–Ir(s)": [2.45]}, "own_bonds_Å": {"Ir1–Cl3": 2.32, "Ir1–Cl4": 2.25}, "bader_charge_e": -0.47, "bader_charges_e": {"Ir1": 0.45, "Cl2": -0.32, "Cl3": -0.27, "Cl4": -0.33}, "work_function_eV": {"the_layer_alone": 6.23, "with_it": 6.33}, "wavenumbers_cm-1": "112i 60 74 100 118 120 129 164 219 245 295 359", "to_the_nearest_spectators_Å": ["Cl2–C(l) 2.87", "Cl2–C(l) 2.87", "Cl3–C(l) 3.14"], "structure_Å": "Ir1 0.00 0.00 1.83; Cl2 2.51 -1.45 1.94; Cl3 -1.98 1.14 2.18; Cl4 0.16 -0.09 4.07; Ir(s) -1.17 -0.92 -0.24; Ir(s) 1.59 -0.92 -0.20; Ir(s) 0.21 1.47 -0.24; Ir(s) -2.47 1.43 -0.20; C(l) 2.91 1.38 1.79; C(l) 0.26 -3.21 1.79; C(l) -5.10 1.09 1.81"}}, "doubts": ["Some of these results are doubtful; see the notes after them."], "notes_on_the_results": {"doubts": ["On PET-MAD 82 of 112 starts of IrCl3* on the clean face broke up, so it may split as it lands. Its state is only the lowest that stayed whole."]}, "run_times": ["a search for a fragment's layers with the learned potential PET-MAD (136 atoms): 3,047 s on 16 vCPUs (AMD EPYC).", "anneals by molecular dynamics, and relaxations with a learned potential, and not DFT (112 atoms): 83 s on one shared H100.", "relaxations with a learned potential, and not DFT (112 atoms): 2 s on one shared H100.", "rev-vdW-DF2 relaxation of a slab in our DFT code, 5 runs (112 atoms): 79 to 174 s each on 16 vCPUs (AMD EPYC, Intel Xeon).", "rev-vdW-DF2 single point on a slab in our DFT code, with a search for lower electronic states, 3 runs (112 to 116 atoms): 47 to 1,798 s each on 16 vCPUs (AMD EPYC, Intel Xeon).", "a search for a fragment's poses with the learned potential PET-MAD (100 atoms): 907 s on 16 vCPUs (AMD EPYC).", "a search for a step's saddles with the learned potential PET-MAD, 2 runs (100 to 116 atoms): 814 to 1,285 s each on 16 vCPUs (AMD EPYC, Intel Xeon).", "a search for a fragment's poses among spectators with the learned potential PET-MAD (116 atoms): 819 s on 16 vCPUs (Intel Xeon).", "rev-vdW-DF2 search for a saddle and its ends in our DFT code, with the learned potential PET-MAD choosing the steps (116 atoms): 1,277 s on 16 vCPUs (AMD EPYC).", "r²SCAN+rVV10 single point on a slab in our DFT code, with a search for lower electronic states, 2 runs (112 to 116 atoms): 358 to 528 s each on 16 vCPUs (AMD EPYC, Intel Xeon).", "optB88-vdW single point on a slab in our DFT code, with a search for lower electronic states, 2 runs (112 to 116 atoms): 72 to 137 s each on 16 vCPUs (AMD EPYC, Intel Xeon).", "RPBE single point on a slab in our DFT code, with a search for lower electronic states, 2 runs (112 to 116 atoms): 49 to 184 s each on 16 vCPUs (AMD EPYC, Intel Xeon).", "rev-vdW-DF2 force constants of an adsorbate by finite differences in our DFT code (116 atoms): 1,250 s on 16 vCPUs (Intel Xeon)."]}